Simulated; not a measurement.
{"formula": "B4C", "space_group": "Cm", "property": "the band gap in LAK, TASK, mTASK or HLE17, semilocal stand-ins for a hybrid", "method": {"name": "a meta-GGA made for gaps, starting from the crystal as relaxed in r²SCAN", "program": "VASP 6.6.1", "settings": {"functional": "HLE17"}, "run_in": "HLE17", "in_general": "Each meta-GGA is self-consistent on the ground state's structure and magnetic order, without spin–orbit coupling. In our tests against measured gaps, mean errors for s–p semiconductors and wide-gap insulators were: TASK +0.1 and −0.5 eV, mTASK +0.4 and +0.5, LAK −0.2 and −2.4, HLE17 −0.3 and −1.7, and r²SCAN −0.6 and −2.5. All were low for oxides with empty d shells, and TASK averaged −0.7 in oxides and fluorides. VASP gives the levels, and our own scripts find the band edges. Any check in GPAW calls Libxc through a wrapper of our own for LAK and HLE17, and makes some of its PAW files afresh.", "caveats": ["HLE17's authors scaled its exchange and correlation empirically, partly to match semiconductors' measured band gaps, and this crystal may have been among those used.", "Real boron carbide has mostly B₁₁C icosahedra and C–B–C chains, and is rhombohedral because the C takes different places in different icosahedra. In this ordered monoclinic model it always takes the same."]}, "values": {"band_gap_in_HLE17_in_eV": 3.45, "excess_of_the_least_direct_gap_over_the_band_gap_in_HLE17_in_eV": 0.44}, "structure": {"cell": {"a": 8.753, "b": 5.594, "c": 5.045, "beta": 118.8}, "sites": [["B", "2a", 0, 0, 0], ["B", "2a", 0.1852, 0, 0.6568], ["B", "2a", 0.3834, 0, 0.6312], ["B", "2a", 0.6939, 0, 0.8083], ["B", "4b", 0.0249, 0.1625, 0.324], ["B", "4b", 0.1327, 0.2568, 0.1185], ["B", "4b", 0.2509, 0.2543, 0.5141], ["B", "4b", 0.3566, 0.161, 0.304], ["C", "2a", 0.1965, 0, 0.9944], ["C", "2a", 0.5729, 0, 0.9232], ["C", "2a", 0.8177, 0, 0.701]], "relaxed_in": "r²SCAN", "starting_structure": "a calculated one from the Materials Project"}, "notes_on_the_results": {"notes": ["Band gap in HLE17, by VASP, on the structure that r²SCAN gave: 3.45 eV, indirect, from the zone-boundary point k = (1, 0, 0) to the zone-boundary point k = (0, 0, 0.5). The least direct gap is 3.90 eV, at the zone-boundary point k = (0, 0, 0.5). Here k is in the reciprocal axes of the conventional cell.", "Band gap in r²SCAN itself, by our DFT code in the ground state: 3.22 eV, indirect, from the zone-boundary point k = (1, 0, 0) to the zone-boundary point k = (0, 0, 0.5)."]}, "run_times": {"this_calculation": ["VASP, HLE17 ground state and band-edge search (15 atoms, 80 k-points): 65 s on 16 vCPUs (AMD EPYC)."]}}